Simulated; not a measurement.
{"formula": "C28H32Br2CuN8O2", "space_group": "P-1", "property": "magnetic ground state among collinear orders", "method": {"name": "r²SCAN+rVV10", "program": "dft", "known_error": "On insulators without a U in our tests, it told rightly whether a magnet has a net moment or is an antiferromagnet in 124 of 135, missed measured ordered moments by 0.4 μB on average, and gave an order to 9 of 22 that really have none. Its competing phases and elements may have used one too. Put on one zero, their energies agreed within 0.13 meV per atom in nine of ten, but about one magnetic run in fifty ended in another state."}, "notes": ["The moments are spins alone, and a site's is that within a sphere whose radius is about 0.4 of its atom's shortest bond.", "A label such as N1 counts that element's sites, in the structure's order.", "Without a U, the gap in r²SCAN+rVV10 of a compound with moments on an open d shell can be several times too narrow."], "caution": "Some of these results are doubtful; see the notes after them.", "structure": {"cell": {"a": 8.487, "b": 8.713, "c": 10.769, "alpha": 74.49, "beta": 68.17, "gamma": 81.01}, "sites": [["N", "2i", 0.0856, 0.9722, 0.8041], ["N", "2i", 0.1112, 0.7879, 0.0569], ["N", "2i", 0.2682, 0.9024, 0.6182], ["N", "2i", 0.2901, 0.6034, 0.1218], ["H", "2i", 0.0537, 0.3689, 0.9508], ["H", "2i", 0.079, 0.874, 0.2951], ["H", "2i", 0.0906, 0.3761, 0.6442], ["H", "2i", 0.1536, 0.0373, 0.4723], ["H", "2i", 0.1752, 0.396, 0.1328], ["H", "2i", 0.1809, 0.5941, 0.7037], ["H", "2i", 0.2015, 0.345, 0.4037], ["H", "2i", 0.3045, 0.8135, 0.8107], ["H", "2i", 0.2948, 0.1306, 0.0185], ["H", "2i", 0.3227, 0.8503, 0.0932], ["H", "2i", 0.3636, 0.0635, 0.8894], ["H", "2i", 0.4472, 0.4086, 0.1703], ["H", "2i", 0.4716, 0.9023, 0.4361], ["H", "2i", 0.4638, 0.4021, 0.8791], ["H", "2i", 0.5075, 0.7426, 0.2853], ["H", "2i", 0.4992, 0.7734, 0.5855], ["Cu", "1a", 0, 0, 0], ["C", "2i", 0.0346, 0.0481, 0.6942], ["C", "2i", 0.0597, 0.6411, 0.0683], ["C", "2i", 0.1466, 1.0051, 0.5781], ["C", "2i", 0.1701, 0.5248, 0.1095], ["C", "2i", 0.1808, 0.4572, 0.565], ["C", "2i", 0.2266, 0.8847, 0.7542], ["C", "2i", 0.2327, 0.5796, 0.5986], ["C", "2i", 0.2502, 0.7611, 0.0898], ["C", "2i", 0.2438, 0.4391, 0.4304], ["C", "2i", 0.3504, 0.6834, 0.4981], ["C", "2i", 0.3617, 0.5423, 0.3292], ["C", "2i", 0.409, 0.8173, 0.5312], ["C", "2i", 0.4152, 0.6629, 0.3641], ["C", "2i", 0.4222, 0.5321, 0.1811], ["O", "2i", 0.2689, 0.13, 0.9372], ["Br", "2i", 0.3843, 0.1045, 0.1986]], "relaxed_in": "r²SCAN+rVV10", "starting_structure": "a measured one from the Crystallography Open Database"}, "values": {"magnetic_order": "ferromagnetic", "kind_of_order_is_decided_in_this_method": false, "net_moment_μB_per_formula_unit": 1.0, "magnetisation_T": 0.016, "site_moments_μB": {"N1": 0.05, "N2": 0.05, "Cu": 0.68}}, "ground_state": {"method": "r²SCAN+rVV10", "program": "dft", "energy_above_hull_meV_per_atom": 187}, "notes_on_the_results": {"notes": ["The magnetic order is undecided, since the lowest states are too close to rank with confidence. One of them has opposed spins and no net moment, and the values are for another. The spins lie 8.5 Å or more apart and hardly couple, so they would be paramagnetic at all but the lowest temperatures.", "This is the lowest state found from nine collinear starts. With the full k-points, and relaxed only where that promised a gain, the best other state, in which the share of Cu–Cu pairs that are opposed is all at 8.49 Å, all at 8.71 Å and all at 10.77 Å, lies within 0.1 meV per Cu of it."]}}